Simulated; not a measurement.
{"material": "amorphous Cu₅₈Mo₄₂", "nominal_atomic_percent": {"Cu": 58.0, "Mo": 42.0}, "how_its_cells_were_made": "The learned potential PET-MAD-S 1.6 cooled 6 melts of about 100 atoms (starting temperature 1700 to 2000 K) at 14 to 16 K/ps, with its pressure corrected to DFT's, to 45% of their starting temperature, and then to 300 K in a few ps. VASP, in r²SCAN at one k-point, without spin, then relaxed each glass's atoms and volume at 0 K. So fast a quench leaves more disorder than a real glass has, and the composition may really crystallise or unmix.", "caution": "Some of these results are doubtful; see the notes after them.", "cell": "Number 5 of 6. One cell's values scatter about the glass's.", "atoms_in_the_cell": {"Cu": 58, "Mo": 42}, "structure": {"method": "A learned potential's quench, relaxed in r²SCAN by VASP.", "cubic_cell_side_angstrom": 11.092, "positions_angstrom": {"Cu": [[9.51, 8.18, 5.95], [1.28, 4.12, 10.6], [9.64, 6.46, 9.95], [0.81, 6.01, 9.42], [3.28, 4.66, 9.5], [0.01, 5.88, 0.85], [10.87, 0.78, 1.38], [9.09, 3.79, 3.11], [2.0, 0.19, 11.03], [5.55, 3.85, 9.03], [4.46, 10.85, 11.04], [0.2, 8.05, 10.76], [2.02, 0.36, 2.4], [2.25, 0.9, 6.94], [4.35, 2.33, 10.59], [4.51, 9.25, 9.04], [4.02, 2.4, 7.72], [2.32, 2.43, 0.92], [6.49, 1.18, 0.27], [10.86, 3.39, 1.22], [9.88, 1.4, 8.94], [7.67, 2.45, 9.5], [3.41, 0.26, 8.95], [1.1, 1.22, 4.89], [9.31, 10.71, 5.23], [8.94, 8.78, 10.21], [2.29, 4.82, 1.65], [9.62, 6.17, 3.26], [10.2, 5.51, 7.68], [8.85, 10.36, 1.1], [2.34, 6.76, 0.06], [10.98, 10.82, 3.54], [0.0, 3.69, 5.54], [8.83, 0.8, 2.94], [9.13, 5.24, 5.48], [0.91, 10.96, 8.57], [4.48, 8.21, 0.1], [0.01, 9.39, 1.64], [0.36, 4.59, 3.25], [0.45, 3.17, 8.0], [0.34, 1.89, 10.51], [6.69, 10.9, 2.21], [2.36, 3.04, 5.98], [2.3, 9.04, 1.08], [2.11, 9.18, 9.72], [10.01, 3.85, 9.83], [10.72, 1.15, 6.74], [8.19, 0.06, 9.97], [10.87, 2.21, 3.31], [6.62, 9.6, 0.14], [2.33, 2.71, 3.33], [10.68, 10.47, 10.46], [5.84, 0.83, 9.04], [7.96, 9.47, 3.56], [2.27, 2.32, 9.28], [8.84, 2.08, 0.61], [10.25, 8.54, 3.75], [7.83, 4.92, 9.26]], "Mo": [[6.49, 3.9, 0.32], [7.13, 6.95, 10.91], [2.66, 5.07, 4.34], [4.99, 11.08, 6.71], [3.0, 7.1, 8.48], [2.71, 7.34, 5.56], [9.69, 9.88, 7.9], [6.76, 5.46, 6.91], [4.68, 2.62, 4.82], [6.15, 7.93, 2.22], [4.72, 5.63, 0.51], [8.23, 7.32, 7.92], [1.17, 7.05, 2.81], [6.93, 9.3, 8.59], [8.02, 0.66, 7.28], [7.25, 9.52, 6.16], [4.37, 9.96, 2.35], [6.52, 0.78, 4.66], [7.03, 5.59, 2.53], [0.59, 9.82, 5.98], [7.42, 7.12, 4.71], [5.08, 6.03, 4.6], [3.67, 7.13, 2.57], [8.86, 2.18, 5.15], [0.41, 8.05, 7.77], [8.87, 3.32, 7.3], [0.3, 6.57, 5.32], [3.48, 0.3, 4.66], [4.24, 4.94, 6.92], [5.25, 7.82, 6.86], [5.38, 6.5, 9.06], [5.01, 9.03, 4.58], [8.74, 7.74, 1.52], [6.95, 3.96, 4.79], [6.46, 2.63, 6.98], [8.71, 4.95, 0.78], [2.98, 9.45, 6.89], [4.53, 1.52, 2.19], [4.67, 4.11, 2.65], [2.07, 9.22, 3.85], [6.86, 2.5, 2.56], [1.69, 5.28, 7.07]]}}, "density": {"method": "The volume that VASP's r²SCAN gave after the learned potential's quench.", "known_error": "Against 31 measured amorphous metals it was 3% high on average, and its root-mean-square error in a change was 9%.", "g_per_cm3": 9.39}, "resistivity": {"method": "Calculated by the Kubo–Greenwood formula, in r²SCAN without spin, by our plane-wave PAW DFT code, at 500 eV on a shifted 3×3×3 mesh. The formula's delta function is broadened to a half-width of 0.1 eV at 1/e of its height. The conductivity is averaged over the axes. The structure is VASP's relaxed one, with no thermal motion, so the temperature enters only by the Fermi function. Spin–orbit coupling, localisation beyond the cell, and a real sample's impurities, voids and surfaces are left out.", "known_error": "It narrowly missed our bar on 93 measured amorphous metals with under 40% of Mn, Fe and Co. It was about 10% low on average, and the root-mean-square error of the logarithm was 26% (32% among films), against 53% for one constant. By a split made afterwards, the 71 that are based on transition metals give 21% against 28%, with 83% of clearly different pairs in the right order, where our bar is 85%. All ten that measure over 300 µΩ cm came out at 0.4 to 0.7 of that. Only one of the 93 held nitrogen, and none was a boride or phosphide of an early transition metal.", "at_300_k_microohm_cm": 124.0, "at_other_broadenings_microohm_cm": {"0.05 eV": 128.0, "0.2 eV": 119.0, "0.4 eV": 118.0}, "notes_on_the_results": {"cautions": ["Among the checked alloys that were calculated at 100 to 200 µΩ cm, one constant did as well as this method (22%), so a small difference from another such alloy may not be real."]}}, "density_of_states": {"method": "Our sums over the same levels, in r²SCAN without spin, by our plane-wave PAW DFT code, each broadened by exp(−x²/s²) with s = 0.15 eV, and counting both spins.", "known_error": "It wasn't checked against measurements. A measured Sommerfeld coefficient is larger than the bare one, by the electrons' coupling to vibrations and spins.", "at_the_fermi_level_per_ev_and_atom": 0.56}, "notes_on_the_results": {"caution": ["Some or all of this alloy's cells have partly unmixed, into domains about as wide as a cell. So the values can depend on the cell's size, and needn't be a uniform glass's."]}, "run_times": ["r²SCAN ground state and Kubo–Greenwood sums in our DFT code (100 atoms): 276 s on 16 vCPUs (AMD EPYC)."]}